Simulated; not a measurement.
{"step": "NH3* → NH2* + H*", "covered_by": "(Cp)*, 3 in the cell, or 1.9 a nm²", "abbreviations": {"Cp": "cyclopentadienyl, C5H5"}, "face": "Ir(111)", "about": "Part of a network of reactions for the thermal atomic layer deposition of Ir on itself. The slab was cut from the crystal at rev-vdW-DF2's lattice (a = 3.859 Å), and is 11.1 Å thick, with its lowest 67% of atoms held. In rev-vdW-DF2's tests of this slab with Cl, CO and an adatom, a finer k-mesh than the energies' moved an energy of adsorption by up to 0.02 eV (1.0%), a wider cell (where the site was the same) by 0.05 eV (2.3%), and more held layers by 0.06 eV (2.9%), where the percentages are of those energies' mean size.", "method": "Plane-wave PAW DFT in our DFT code. rev-vdW-DF2 made the structures and vibrations, from starts that learned potentials proposed, and r²SCAN+rVV10, optB88-vdW and RPBE are single points on those structures. optB88-vdW is close kin to rev-vdW-DF2, so their agreement shows little. RPBE has no dispersion, so it binds large fragments too weakly, to the slab and to each other. A star marks what is adsorbed. Energies are electronic, with no zero-point energy unless they say so. PET-MAD ran with D3 dispersion. The slab is Ir150, with its lowest 100 atoms held, in a cell of 1.61 nm² by 27.5 Å, with a dipole correction. Its k-mesh is 2×2 shifted for structures and 3×3 shifted for energies, which are extrapolated from a Gaussian smearing of 0.2 eV. Each energy had a search for lower electronic states. rev-vdW-DF2's also tested for a magnet, and the other methods have spin only where it found one. In a bond or a structure the slab's atoms are marked (s) and the layer's (l), and z is from the slab's highest atom under the layer alone. Atoms count as bonded within 1.22 times the sum of their covalent radii plus 0.1 Å, and hollows of different stacking aren't told apart. Wavenumbers are with the slab held still, so by the reduced mass the stretch of a bond to one of its atoms is too low, by up to about half where that atom is much the lighter. The layer is held still too, so the stretch of a heavy atom's bond to one of its light atoms can be several times too low. The layer's copies are spectators, and whatever the equation names is added to them. Every structure has that same count, which stay whole on the slab but are arranged anew, and its energy is taken against the layer alone, as its own search arranged it, which needn't be the lowest way. What is added can squeeze the spectators into the rest of a small cell, which can cost more than on a wide face at this coverage. Only a metal atom that is added, bare or in a complex, may bond to spectators, and not if one of its ligands is their like. Any other bond to one counts as another species, and so as another step. Whether such a layer would form, or last at a process's temperature, isn't tested here. Each reactant and product is at its lowest found, in a cell of its own with the whole layer.", "the_layer_alone_in_rev-vdW-DF2": {"copies_by_their_bonds": {"C to 1 Ir (×5)": 3}}, "search": "The learned potential PET-MAD began 18 scans and 40 guesses with the bonds half made, tried tops in 64 further arrangements of the spectators, and refined the lowest. DFT tried 3 of its lowest paths, and a lower one may exist. Moves between sites, of the spectators too, are taken to be faster than the step.", "known_errors": ["Against 15 barriers of small molecules on Ru, Rh, Ir and NiAl, derived from measurements (three are those of functionals that match molecular beams, one of them RPBE), the mean absolute error was 0.41 eV (46% of the mean size) in rev-vdW-DF2, 0.50 (55%) in r²SCAN+rVV10, 0.35 (39%) in optB88-vdW and 0.16 (18%) in RPBE. On average rev-vdW-DF2 put the 7 from the gas 0.56 eV (77%) too low, the 5 splittings on the surface 0.29 eV (31%) too low and the 3 recombinations 0.28 eV (22%) too high. In rev-vdW-DF2, 29 differences between them of over 0.2 eV (0.87 on average) were 58% off, and 86% had the right sign. So rev-vdW-DF2 missed our pass mark (0.2 eV and 25%, with differences under 50% off and 85% right in sign). RPBE met it. Trends between faces are barely tested. No measured case had a halogen, a precursor or a large ligand, or was on Mo or a silicide.", "That check is of clean faces. Among spectators only two values were checked, water's binding among O on Ru and CO's barrier to burning among O on Rh (with 0.44 of a layer, against the measured 0.5), and the mean absolute error was 0.18 eV (20% of the mean size) in rev-vdW-DF2, 0.33 (37%) in r²SCAN+rVV10, 0.18 (21%) in optB88-vdW and 0.27 (30%) in RPBE. These are too few for a pass.", "A lower arrangement may exist. A fragment that is no step's reactant has seldom had such a start.", "Of 161 random states and tops on covered faces, a search twice as long from another seed found one lower by over 0.1 eV for 29 (18%), by 1.12 eV at most, and only a higher one for 25. It found one for 1 of the 2 that had none.", "In 14 random cases with no spin in the narrower cells, VASP's r²SCAN+rVV10 gave the saddles' heights over their two ends within 0.008 eV of this program's on average (1.0% of their mean size), and 0.04 eV at worst."], "outcome": "The top is a saddle that was converged on DFT's forces, with a negative curvature along its mode. DFT relaxations from its two sides gave the structures before and after it. Those could stop at 0.05 eV/Å, so either may be a shelf and no true minimum.", "top_above_the_reactants_eV": {"covered": {"rev-vdW-DF2": 1.16, "r²SCAN+rVV10": 1.24, "optB88-vdW": 1.16, "RPBE": 1.2, "range": "0.08 eV, 7% of their mean size (0.08 eV without RPBE)"}, "clean": {"rev-vdW-DF2": 1.32, "r²SCAN+rVV10": 1.41, "optB88-vdW": 1.33, "RPBE": 1.38}}, "top_above_the_free_molecule_eV": {"covered": {"rev-vdW-DF2": 0.19, "r²SCAN+rVV10": 0.11, "optB88-vdW": 0.21, "RPBE": 0.9, "range": "0.79 eV, 224% of their mean size (0.10 eV without RPBE)", "signs": "agree"}, "clean": {"rev-vdW-DF2": 0.01, "r²SCAN+rVV10": -0.07, "optB88-vdW": 0.05, "RPBE": 0.64}}, "top_above_the_products_eV": {"covered": {"rev-vdW-DF2": 0.91, "r²SCAN+rVV10": 1.05, "optB88-vdW": 0.9, "RPBE": 0.85, "range": "0.20 eV, 22% of their mean size (0.15 eV without RPBE)"}, "clean": {"rev-vdW-DF2": 1.02, "r²SCAN+rVV10": 1.16, "optB88-vdW": 1.0, "RPBE": 0.94}}, "reaction_energy_eV": {"covered": {"rev-vdW-DF2": 0.24, "r²SCAN+rVV10": 0.19, "optB88-vdW": 0.26, "RPBE": 0.34, "range": "0.15 eV, 58% of their mean size (0.07 eV without RPBE)", "signs": "agree"}, "clean": {"rev-vdW-DF2": 0.3, "r²SCAN+rVV10": 0.25, "optB88-vdW": 0.33, "RPBE": 0.44}}, "rise_of_the_top_from_the_clean_face_eV": {"rev-vdW-DF2": 0.17, "r²SCAN+rVV10": 0.18, "optB88-vdW": 0.16, "RPBE": 0.26, "range": "0.10 eV, 52% of their mean size (0.02 eV without RPBE)", "signs": "agree"}, "rates": {"about": "By transition-state theory, at kT/h over the highest in free energy of the top and the two sides, with no tunnelling, diffusion or count of equivalent paths. Where two fragments meet, a constant is per site, and is to be multiplied by both coverages. The adsorbate's atoms vibrate harmonically on a rigid slab, with imaginary modes and those under 50 cm⁻¹ raised to that, which understates the entropy of what is loosely bound. They leave out the layer's own vibrations and the entropy of its arrangements.", "°C": [200, 300, 400], "forward": {"rev-vdW-DF2_zero_point_change_to_the_top_eV": -0.23, "rev-vdW-DF2_prefactor_over_the_top_at_300_°C_per_s": "1.7e+12", "log10_rate_constant_per_s": {"rev-vdW-DF2": [2.3, 4.1, 5.3], "r²SCAN+rVV10": [1.5, 3.4, 4.8], "optB88-vdW": [2.2, 4.0, 5.3], "RPBE": [1.9, 3.7, 5.1], "range": [0.8, 0.7, 0.5], "range_without_RPBE": [0.8, 0.7, 0.5]}}, "backward": {"rev-vdW-DF2_zero_point_change_to_the_top_eV": -0.11, "rev-vdW-DF2_prefactor_over_the_top_at_300_°C_per_s": "2.1e+13", "log10_rate_constant_per_s": {"rev-vdW-DF2": [4.7, 6.2, 7.4], "r²SCAN+rVV10": [3.2, 5.1, 6.4], "optB88-vdW": [4.8, 6.4, 7.5], "RPBE": [5.3, 6.8, 7.8], "range": [2.1, 1.7, 1.4], "range_without_RPBE": [1.6, 1.3, 1.1]}}, "from_the_gas": {"about": "Of an ideal gas that is trapped at every collision, and then either leaves or takes this step, on 15 sites a nm². It assumes a free way to where the path begins, which may be a ready hole in the layer, so the real chance may be orders of magnitude lower.", "collisions_per_site_and_s_at_10_Pa": [20000.0, 18000.0, 16000.0], "log10_chance_per_collision_if_the_way_in_is_free": {"rev-vdW-DF2": [-3.9, -3.7, -3.5], "r²SCAN+rVV10": [-3.1, -3.0, -2.9], "optB88-vdW": [-4.2, -3.9, -3.7], "RPBE": [-11.5, -10.0, -8.8], "range": [8.4, 7.0, 5.9], "range_without_RPBE": [1.1, 0.9, 0.8]}}}, "in_rev-vdW-DF2": {"apart": {"NH3*": "N to 1 Ir", "H*": "H to 1 Ir", "NH2*": "N to 2 Ir"}, "along_the_path": {"before": {"eV_against_the_top_on_the_structures_mesh": -1.16, "parting_N1–H3_Å": 1.02, "bonded": "N to 1 Ir"}, "top": {"eV_against_the_top_on_the_structures_mesh": 0.0, "parting_N1–H3_Å": 1.63, "bonded": "N to 1 Ir; H to 1 Ir"}, "after": {"eV_against_the_top_on_the_structures_mesh": -0.38, "parting_N1–H3_Å": 3.07, "bonded": "N to 1 Ir; H to 1 Ir"}}, "at_the_top": {"bonds_to_the_slab_Å": {"N1–Ir(s)": [2.06], "H3–Ir(s)": [1.71]}, "own_bonds_Å": {"N1–H2": 1.02, "N1–H4": 1.02}, "bader_charge_e": -0.14, "bader_charges_e": {"N1": -0.96, "H2": 0.35, "H3": 0.13, "H4": 0.35}, "work_function_eV": {"the_layer_alone": 4.04, "with_it": 3.93}, "wavenumbers_cm-1": "824i 144 257 278 457 608 697 798 1237 1441 3330 3457", "to_the_nearest_spectators_Å": ["H3–H(l) 3.66", "H2–H(l) 4.02", "N1–H(l) 4.43"], "structure_Å": "N1 0.00 0.00 1.93; H2 -0.57 0.69 2.42; H3 -0.78 -1.33 1.40; H4 0.88 -0.17 2.41; Ir(s) 0.20 0.36 -0.09; Ir(s) -1.18 -2.01 -0.11; H(l) 1.76 -3.74 2.47; H(l) -4.50 1.55 2.41; H(l) 2.24 3.79 2.40"}}, "notes": ["Some of the clean face's values are from a cell of another width."], "doubts": ["The barrier to getting through the layer from the gas has no estimate here, and may be what limits this step."], "run_times": ["a search for a fragment's layers with the learned potential PET-MAD (230 atoms): 4,885 s on 16 vCPUs (AMD EPYC).", "anneals by molecular dynamics, and relaxations with a learned potential, and not DFT (180 atoms): 146 s on one shared H100.", "relaxations with a learned potential, and not DFT (180 atoms): 1 s on one shared H100.", "rev-vdW-DF2 relaxation of a slab in our DFT code, 4 runs (180 atoms): 257 to 403 s each on 16 vCPUs (AMD EPYC, Intel Xeon).", "a run of our DFT code that needed more memory, 3 runs (180 to 184 atoms): 338 to 474 s each on 16 vCPUs (AMD EPYC, Intel Xeon).", "rev-vdW-DF2 single point on a slab in our DFT code, with a search for lower electronic states, 3 runs (180 to 184 atoms): 884 to 1,482 s each on 32 vCPUs (AMD EPYC, Intel Xeon).", "a search for a fragment's poses with the learned potential PET-MAD (154 atoms): 183 s on 16 vCPUs (AMD EPYC).", "a search for a step's saddles with the learned potential PET-MAD, 2 runs (154 to 184 atoms): 2,668 to 3,309 s each on 16 vCPUs (Intel Xeon).", "a search for a fragment's poses among spectators with the learned potential PET-MAD (184 atoms): 626 s on 16 vCPUs (Intel Xeon).", "rev-vdW-DF2 search for a saddle and its ends in our DFT code, with the learned potential PET-MAD choosing the steps (184 atoms): 2,899 s on 16 vCPUs (Intel Xeon).", "r²SCAN+rVV10 single point on a slab in our DFT code, with a search for lower electronic states, 2 runs (180 to 184 atoms): 1,108 to 1,218 s each on 16 vCPUs (Intel Xeon).", "optB88-vdW single point on a slab in our DFT code, with a search for lower electronic states, 2 runs (180 to 184 atoms): 289 to 444 s each on 16 vCPUs (Intel Xeon).", "RPBE single point on a slab in our DFT code, with a search for lower electronic states, 2 runs (180 to 184 atoms): 296 to 559 s each on 16 vCPUs (Intel Xeon).", "rev-vdW-DF2 single point on a slab in our DFT code, with a search for lower electronic states (180 atoms): 213 s on 16 vCPUs (Intel Xeon).", "rev-vdW-DF2 force constants of an adsorbate by finite differences in our DFT code (184 atoms): 1,347 s on 16 vCPUs (AMD EPYC)."]}